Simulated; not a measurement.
{"formula": "BaCu2O2", "space_group": "I4_1/amd", "property": "point defect", "of": {"defect": "interstitial O"}, "method": {"name": "r²SCAN supercell at one k-point, searched from several starting structures in PBEsol, corrected for its size, and set against HSE06's band edges", "program": "VASP 6.6.1, with our DFT code for the band edges and the permittivity, and pydefect 0.10.1 for the correction", "known_error": "This sort of defect wasn't checked systematically, but donors' levels deeper than 0.1 eV were 0.4 eV from measured ones on average, and anion vacancies' 0.6 eV; formation energies were 0.5 eV off for Schottky and Frenkel pairs, nearly all in halides, and a like calculation of neutral oxygen vacancies was 0.8 eV off."}, "notes": ["Charges from 0 to −2 were calculated, in a supercell of 50 atoms whose images lie 10.0 Å apart. There, at one mean-value k-point, away from Γ, VASP relaxed ten defect structures with PBEsol, and then, with r²SCAN, the best at each charge that the defect held. A relaxation stops, often at its first step in the second functional, once it is predicted to gain under 4 meV more in the first or 8 meV in the second, and that gain is counted. One that runs out of steps may have up to 50 meV left. The size correction (after Kumagai and Oba) uses a static permittivity of 11.0 to 16.5 by axis.", "Each charge's spin was chosen in PBEsol, at a k-point that splits degenerate levels, so a higher one may be the true one. Only its likeliest places were calculated, so a lower one may have been missed. Only the nearest neighbours are listed, so longer bonds may be left out. HSE06 often makes so wide a gap too narrow, by a few tenths of an eV or, in the widest, by over 2 eV, so levels may lie further from one edge or both than is given, and one just inside the true gap may be missed. The edges' error also passes into the formation energies of charged states, and of those with a shallow or localised carrier.", "The remaining notes are on the crystal's structure and ground state.", "r²SCAN puts Cu's and Ag's filled d levels too high, so such a compound's gap is typically 0.8 to 1.5 eV too narrow, and can close."], "caution": "Some of these results are doubtful; see the notes after them.", "values": {"host_band_gap_eV": 2.58, "stable_charges": null, "transition_levels": [{"charges": "0/-1", "above_valence_band_eV": null, "below_conduction_band_eV": null}, {"charges": "-1/-2", "above_valence_band_eV": 2.26, "below_conduction_band_eV": 0.32}], "formation_energy_with_fermi_level_at_valence_band_top_eV": {"0": null, "-1": 2.43, "-2": 4.69}, "formation_energy_with_fermi_level_in_mid_gap_eV": null, "growth_for_these_energies": {"favours_the_defect": "most", "chemical_potentials_from_elements_at_0_K_eV": {"O": -1.52}, "in_equilibrium_with": ["solid BaCuO₂ from the Materials Project", "solid CuO from the Materials Project"]}, "opposite_growth": {"chemical_potentials_from_elements_at_0_K_eV": {"O": -1.82}, "in_equilibrium_with": ["elemental Cu", "solid Ba₂CuO₃ from the Materials Project"], "adds_to_formation_energy_eV": 0.3}, "unpaired_electrons": {"0": 0, "-1": 1, "-2": 0}}, "structure": {"origin_choice": 2, "cell": {"a": 5.729, "c": 10.033}, "sites": [["Ba", "4a", 0, 0.75, 0.125], ["Cu", "8d", 0, 0, 0.5], ["O", "8e", 0, 0.25, 0.1372]], "relaxed_in": "r²SCAN", "starting_structure": "a measured one from the Crystallography Open Database"}, "ground_state": {"method": "r²SCAN", "program": "our DFT code", "energy_above_hull_meV_per_atom": 0, "magnetic_order": "none"}, "notes_on_the_results": {"notes": ["Aligned by the mean electrostatic potential, HSE06's valence-band top lies 0.84 eV below r²SCAN's, and its conduction-band bottom 0.18 eV above r²SCAN's, whose gap is 1.56 eV with the supercell's settings. Unless it is said below, a deep level stays put while those edges move, so its depth changes by that edge's shift.", "At a charge of −2, it has 2 Cu at 2.05 Å and 3 Ba at 2.38 to 2.78 Å, and 2 O atoms have moved 0.7 to 0.8 Å away from it. At a charge of −1, with one unpaired electron and 77% of the atoms' spin on two Cu and one O, it has 2 Cu at 1.92 to 1.95 Å and 2 Ba at 2.50 to 2.84 Å, and 2 O atoms have moved 0.6 to 0.7 Å away from it. At a charge of 0, it has 2 Cu at 1.87 Å and 1 Ba at 2.62 Å.", "From its element at 0 K, whatever else that would form, it costs 1.52 eV less.", "The following capture's numbers are only for information, and aren't settled, since the energy of one of its two charges isn't. At a charge of −1 the defect can capture a hole from the valence-band top, which frees 1.43 eV. The energy that the atoms then give to phonons is uncertain, since before they move the captured carrier may lie partly in a band, so it isn't given, and nor is what follows from it. Any error in HSE06's gap passes into these energies.", "No run was made at a positive charge, since the search stops where PBEsol shows no level of the defect's own for more holes, so such a state isn't ruled out.", "This method gives each carrier all of its band edge's move from r²SCAN to HSE06, or none of it, though a carrier may really take a part. Carriers that several atoms near the defect share are given none, which may leave the calculated state too low at a charge of 0. So the energy at a charge of 0 turns on that, and isn't settled. That leaves the list of stable charges and the level (0/−1) unsettled.", "These numbers aren't settled, and are only for information. The charges that came out stable are 0, −1 and −2. With the Fermi level at the valence-band top, the formation energy came out at 1.00 eV at a charge of 0. Counted from the valence-band top, the runs put the level (0/−1) at 1.44 eV. In mid-gap the formation energy came out at 1.00 eV.", "O₂ is taken as no richer than at 1000 K and 1 bar, and all else is at 0 K. With the Fermi level less than 0.24 eV below the conduction-band bottom its energy is below zero, so it would form until it had pushed the Fermi level back."]}, "run_times": {"this_property": ["Our DFT code, r²SCAN single point (10 atoms, 75 k-points): 9 s on 4 vCPUs (Intel Xeon Platinum 8259CL).", "Our DFT code, HSE06 single point (10 atoms, 75 k-points): 19 s on 16 vCPUs (AMD EPYC).", "Our DFT code, r²SCAN single point with band energies (10 atoms, 5×5×5 k-mesh, bands at 4 k-points): 8 s on 4 vCPUs (AMD EPYC).", "Our DFT code, r²SCAN DFPT Γ-point phonons, permittivity and Born charges with their ground state (10 atoms, 5×5×5 k-mesh, 5×5×5 k-mesh for the density and further k-points of its own for the field's response): 31 s on 16 vCPUs (AMD EPYC).", "pydefect, finite-size charge corrections, 12 runs: 2 to 3 s each on 4 vCPUs (AMD EPYC), summing to 28 s.", "Its runs, timed or not, include those on the perfect crystal, and any on an element, but not those behind its hull of competing phases."]}}